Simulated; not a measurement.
{"property": "capture of carriers at a defect's level", "host": "crystalline InGaZnO₄, with Ga and Zn ordered in rows", "formula": "InGaZnO4", "space_group": "P2/m", "defect": "S on a site of O", "symbol": "S_O", "level": "(+4/+3)", "lies_on": "site 4 of O's 4 kinds (3 In and 1 Zn at a mean 2.12 Å in the crystal)", "series": ["Capture at the levels of S_O in crystalline InGaZnO₄, with Ga and Zn ordered in rows", "Capture at the (+4/+3) level of S_O in crystalline InGaZnO₄, with Ga and Zn ordered in rows, alone and with a neighbouring defect", "Capture at the (+4/+3) level of defects on a site of O in crystalline InGaZnO₄, with Ga and Zn ordered in rows", "Capture at the (+4/+3) level of S on an anion's site, in several hosts"], "method": "Every value is calculated by DFT, and not measured, in our plane-wave PAW DFT code. Each is under its method's name: the screened hybrid HSE06; DD-r²SCAN, which is r²SCAN with a share of 1/ε∞ = 0.247 of unscreened exact exchange; the middle-range hybrid HISS; or plain r²SCAN, whose gap is too narrow. The cell has 168 sites, on r²SCAN's lattice, with one mean-value k-point and smooth cutoffs centred on 510 eV (HSE06 and HISS) and 540 eV (DD-r²SCAN and r²SCAN). Each charge's start came from a search of many sites, shapes and spins in r²SCAN and HSE06. HSE06 relaxed those starts. To find two states that a downhill path joins, one charge's structure is then given the other charge and relaxed. Each method relaxed both states at those spins, and followed each along the line through the minima, with closed shells kept unpolarised. Lower electronic states were searched for at both minima's structures, and not at the other points. The points take a looser SCF tolerance than the default, which moved a test's energy by under 0.2 meV. Where the carrier leaves its orbital on the defect, the difference of the two curves is extended as a straight line. Levels have Kumagai and Oba's correction (Phys. Rev. B 89, 195205), and count from that method's own band edges. The ions beyond the cell are added, as a second vibration that a point charge displaces, to the relaxation energies, Huang–Rhys factors, light, barriers and cross-sections. Cross-sections follow Alkauskas, Yan and Van de Walle (Phys. Rev. B 90, 075202), on each method's anharmonic curves. All take HSE06's electron–phonon coupling with the bands within 26 meV of the edge, uncorrected for the cell's charge, and a point charge's Sommerfeld factor at HSE06's harmonic mean mass. That analysis is by our own code. There is no spin–orbit coupling, dispersion term, vibrational entropy or narrowing of the gap by vibrations.", "lab_check": {"result": "This kind missed most of the marks that were set before it was compared with measurements. Only its levels passed. The figures are HSE06's, mostly for Si, Ge and GaN, and no gate oxide or silicon nitride was checked.", "levels": "Passed in HSE06 and DD-r²SCAN, and missed in the other two. 55 of 57 were found, and missed by 0.13 eV on average (10% of the gap), and by up to 0.67. DD-r²SCAN's missed by 0.13, HISS's by 0.18 and r²SCAN's by 0.28. Differences within a host missed by 0.14 eV, which is 90% of their mean size, though those over 0.2 eV had the right sign in 93% of pairs. The only three in oxides (Ga₂O₃ and ZnO) were all about 0.4 eV too shallow (34 to 71% of their depth). HSE06's gaps of GaN and AlN are 8% too narrow, and the other hybrids' 5 to 16% too wide. Oxides' gaps may be further off.", "relaxation_energies": "Missed. 20 were too large by 0.17 eV on average (53% of the measured mean), as an offset and not a factor, and the other hybrids' were larger still. In GaN about 0.07 eV of that comes from how the measured ones are defined. Changes within a host were good to 28%, and those over 0.1 eV had the right sign in 96% of pairs. Ten phonon energies were 37% too low, largely as they leave out the ions beyond the cell.", "light": "Missed. All 16 energies were too low, by 0.45 eV on average (17%; DD-r²SCAN's missed by 12% and HISS's by 11%) and by up to 1.3 in ZnO, though changes over 0.2 eV within a host all had the right sign. Ten widths in GaN were within 11% on average, but their order was unreliable.", "cross_sections": "Missed badly. 30 of 44 got a value. The 16 that release under three times their relaxation energy were off by a median factor of 10, and by up to 10⁵. The other 14 were off by a median factor of about 6,000, and by up to 10¹⁰ or more, nearly all too low, as were all 7 at attractive centres.", "barriers": "Missed. The cross-sections' own had a value for only 11, which missed by 0.02 eV on average, or as much as their size. Of the 16 classical barriers on the curves, 8 were under 0.1 eV, and the rest were 0.12 to 2.3 eV. So a high barrier or a small cross-section here doesn't show that the real capture is slow."}, "known_error": "A random sample, of 69 levels of 25 defects, was repeated in HSE06 in a cell about twice as large, at one k-point. In gaps over 2 eV the levels moved by 0.3% of the gap on average, the relaxation energies by 1.5% of their mean and the barriers by 5% of theirs. In narrower gaps those were 1.3%, 7% and 27%, the last mostly in a few cases. Cross-sections typically moved under twofold, but at worst by over 10⁵ (in Ge). By the later, fuller set of those repeats, about one in nine distances between the minima, and one in seven Huang–Rhys factors, moved by 10% or more. Searching 26 crossings in all coordinates changed their barriers by about 20% of their mean, and lowered 5 by over 0.1 eV. In a small cell, VASP's HSE06 repeated 172 sums of the two relaxation energies to 0.3% of their mean in the wider gaps, and to 0.5% in the narrower. In one more it ended in another electronic state, and was 55% higher. A barrier that rests on an extended curve is rough. Searching 47 defects again, with three times the random moves, found a state that was over 0.1 eV lower at 5 of their 154 stable charges (3%), all in oxides.", "definitions": "Q is the mass-weighted distance along the straight line from the higher charge's minimum (x = 0) to the lower's (x = 1). A charge's relaxation energy is its energy at the other's structure above its own minimum. Its phonon energy is from the cell's curvature along Q about that minimum, and its Huang–Rhys factor counts the phonons in its relaxation. A barrier on the curves is the least classical energy at which the two states meet, with the carrier at its band's edge. Tunnelling or a crossing off the line can make a real activation energy far lower, and a repulsive centre's field adds to it. Marcus's is (released − λ)²/4λ, for the mean relaxation energy λ, where the two are within twofold. A capture is inverted if it releases more than the final charge's relaxation energy. Light's energies are vertical ones, between the level and that band's edge. They're given where they lie in the gap and both charges keep the carrier on the defect, and don't show that it glows. A width is at half height, for a Gaussian. It takes one vibration along the line for all those in the cell, and so is narrower than they would give wherever soft and stiff ones both take part. A cross-section is for direct capture by many phonons alone, into one final structure, and is the coefficient over √(3kT/m), with the density-of-states mass. It leaves out capture through excited or hydrogen-like states, other vibrations, Auger capture and light, so a real one can be far larger. The carrier is taken to be in its band, though many oxides trap holes by themselves. A host's atom between the sites, with an empty site beside it, has sometimes just swung aside by about 1 Å, with its bonds whole. A small v is a vacancy.", "notes_with_values_in_HSE06_unless_they_name_another_method": ["Some of these results are doubtful; see the notes after them."], "band_gap_eV": {"HSE06": 3.02, "DD-r²SCAN": 4.08, "HISS": 4.04, "r²SCAN": 1.79}, "level_above_valence_band_eV": {"HSE06": 2.08, "DD-r²SCAN": 2.57, "HISS": 2.72, "r²SCAN": 0.83}, "distance_between_the_minima_u½Å": {"HSE06": 5.99, "DD-r²SCAN": 5.71, "HISS": 5.86, "r²SCAN": 7.75}, "longest_move_of_an_atom_Å": {"HSE06": 0.5, "DD-r²SCAN": 0.5, "HISS": 0.51, "r²SCAN": 0.67}, "part_of_each_relaxation_energy_from_ions_beyond_the_cell_eV": 0.26, "states": [{"charge": 4, "net_spin_μB": 0, "structure_in_HSE06": "One S lies between the sites, with 2 O at 1.59 to 1.60 Å, 1 In at 2.48 Å and 2 Zn at 2.67 to 2.68 Å. A 4-fold site of O is empty, 1.72 Å from the S. Of the host's other atoms, these have drawn together: In–O from 3.38 to 2.17 Å. Of the host's other atoms, these have drawn apart: In–O from 2.17 to 2.86 Å.", "relaxation_is_a_rough_one_from_an_extended_curve_in": "r²SCAN", "relaxation_energy_eV": {"HSE06": 2.78, "DD-r²SCAN": 2.93, "HISS": 3.25, "r²SCAN": 2.24}, "phonon_energy_meV": {"HSE06": 41, "DD-r²SCAN": 44, "HISS": 46, "r²SCAN": 35}, "Huang_Rhys_factor": {"HSE06": 65.0, "DD-r²SCAN": 64.0, "HISS": 69.0, "r²SCAN": 60.0}}, {"charge": 3, "net_spin_μB": 1, "structure_in_HSE06": "One S lies between the sites, with 1 O at 1.62 Å, 1 Zn at 2.37 Å and 1 In at 2.49 Å. A 4-fold site of O is empty, 1.32 Å from the S. Of the host's other atoms, these have drawn together: In–O from 3.38 to 2.24 Å.", "relaxation_is_a_rough_one_from_an_extended_curve_in": "HSE06, DD-r²SCAN, HISS and r²SCAN", "relaxation_energy_eV": {"HSE06": 1.9, "DD-r²SCAN": 2.15, "HISS": 2.26, "r²SCAN": 1.74}, "phonon_energy_meV": {"HSE06": 20, "DD-r²SCAN": 22, "HISS": 22, "r²SCAN": 15}, "Huang_Rhys_factor": {"HSE06": 85.0, "DD-r²SCAN": 90.0, "HISS": 95.0, "r²SCAN": 100.0}}], "electron_capture": {"reaction": "S_O(+4) + e⁻ → S_O(+3)", "centre": "attractive", "energy_released_eV": {"HSE06": 0.94, "DD-r²SCAN": 1.52, "HISS": 1.33, "r²SCAN": 0.96}, "barrier_rests_on_an_extended_curve_in": "HSE06, DD-r²SCAN, HISS and r²SCAN", "barrier_on_the_curves_eV": {"DD-r²SCAN": 0.08}, "Marcus's_barrier_eV": {"HSE06": 0.21, "DD-r²SCAN": 0.1, "HISS": 0.18, "r²SCAN": 0.13}, "doubts_on_the_cross_section": "An attractive centre often captures much faster through its hydrogen-like states.", "direct_multiphonon_cross_section_at_300_K_cm²": {"HSE06": 5.7e-17, "DD-r²SCAN": 5.2e-15, "HISS": 2.5e-16, "r²SCAN": 3.5e-16}, "its_range_among_the_hybrids_in_decades": 2.0, "in_HSE06": {"coupling_eV_per_u½Å": 0.0094, "coupling_taken_at": "S_O(+3)", "Sommerfeld_factor_at_300_K": 27.0, "coefficient_at_300_K_cm³_per_s": 1.3e-09, "cross_section_cm²": {"150 K": 1.5e-18, "450 K": 2.9e-16}, "its_activation_energy_near_300_K_eV": 0.12}}, "hole_capture": {"reaction": "S_O(+3) + h⁺ → S_O(+4)", "centre": "repulsive", "energy_released_eV": {"HSE06": 2.08, "DD-r²SCAN": 2.57, "HISS": 2.72, "r²SCAN": 0.83}, "barrier_on_the_curves_eV": {"HSE06": 0.07, "DD-r²SCAN": 0.02, "HISS": 0.03}, "Marcus's_barrier_eV": {"HSE06": 0.01, "DD-r²SCAN": 0.0, "HISS": 0.0, "r²SCAN": 0.17}, "doubts_on_the_cross_section": "In HSE06, DD-r²SCAN and HISS the curves cross close to the minimum at which the coupling was taken, where a coupling that is linear in the move vanishes, so the cross-section may be off tenfold or more, mostly by being too small. A point charge overstates the repulsion of so heavy or weakly screened a carrier.", "direct_multiphonon_cross_section_at_300_K_cm²": {"HSE06": "under 1e-24", "DD-r²SCAN": "under 1e-24", "HISS": "under 1e-24", "r²SCAN": "under 1e-24"}, "in_HSE06": {"coupling_eV_per_u½Å": 0.0089, "coupling_taken_at": "S_O(+3)", "Sommerfeld_factor_at_300_K": 6.7e-09}}, "agreement_between_methods": {"the_level_lies": {"in the gap's upper half": "HSE06, DD-r²SCAN and HISS", "in the gap's lower half": "r²SCAN"}, "the_lower_barrier_on_the_curves_is": {"the hole's": "HSE06, DD-r²SCAN and HISS", "the electron's": "r²SCAN"}, "the_electron's_capture_is": {"not inverted": "HSE06, DD-r²SCAN, HISS and r²SCAN"}, "the_hole's_capture_is": {"not inverted": "HSE06, DD-r²SCAN, HISS and r²SCAN"}, "range_of_λ_among_the_hybrids_as_percent_of_its_mean": 16}, "atoms_in_HSE06": {"orbital_that_takes_the_carrier": "By Löwdin's projections at x = 0.4 and one k-point, which can make like atoms differ, it has 37% on S1 (mostly p), 22% on O1 (mostly p), 6% on In1 (mostly p) and 5% on O2 (mostly p), and 3% on the half of the atoms that is furthest from the defect.", "bonds_and_near_distances_that_change_most_Å_from_+4_to_+3": ["O1–S1 1.595 → 2.274", "In5–O1 2.513 → 2.201", "Zn1–S1 2.675 → 2.368", "Zn1–O2 2.187 → 2.364", "In4–O1 2.338 → 2.161", "Zn2–O6 2.019 → 2.177"], "columns": "atom | place at x = 0, in Å from the defect's middle | move to x = 1, in Å | moments at x = 0 and 1, in μB | Bader charges likewise", "nearest_atoms": ["S1 | -0.34 0.75 0.23 | 0.32 -0.37 0.12 | 0.00 0.44 | 1.22 0.39", "O1 | -1.33 1.98 -0.01 | -0.02 0.17 -0.18 | 0.00 0.29 | -1.30 -1.15", "O2 | 0.39 1.15 1.60 | 0.07 0.04 0.06 | 0.00 0.08 | -1.31 -1.26", "In1 | 2.21 -1.79 -1.20 | -0.04 0.04 -0.10 | 0.00 0.01 | 1.95 1.94", "In2 | -1.46 -1.79 -1.37 | -0.01 -0.01 -0.01 | 0.00 0.00 | 1.94 1.94", "Zn1 | 0.35 -0.96 2.16 | -0.02 -0.15 -0.01 | 0.00 0.04 | 1.32 1.30", "In3 | 0.56 1.25 -2.02 | -0.12 0.06 0.11 | 0.00 0.01 | 1.87 1.90", "O3 | 2.00 -1.61 1.58 | 0.09 -0.09 0.39 | 0.00 0.03 | -1.32 -1.32", "O4 | 0.38 -2.49 -2.21 | -0.03 -0.03 -0.03 | 0.00 0.00 | -1.30 -1.30", "Zn2 | -1.55 2.25 2.08 | 0.09 -0.02 -0.26 | 0.00 0.01 | 1.36 1.37", "O5 | -1.32 0.18 -2.25 | -0.01 -0.04 -0.02 | 0.00 0.00 | -1.30 -1.30", "In4 | -3.06 1.11 -1.33 | 0.08 0.04 0.12 | 0.00 0.00 | 1.99 1.99", "In5 | -1.28 4.14 -1.29 | -0.01 -0.05 0.08 | 0.00 0.01 | 1.98 1.99", "O6 | -1.16 2.11 4.06 | 0.01 0.00 -0.08 | 0.00 0.00 | -1.33 -1.33"]}, "curves_in_HSE06": {"columns": "x | Q in u½Å | the cell's energy in eV above its own minimum, of S_O(+4) | of S_O(+3). Brackets mark a point that the curve leaves out, as one charge's electrons are changing their state there or before it, and a dash one that wasn't obtained.", "points": ["-0.46 | -2.75 | 2.663 | (3.358)", "-0.36 | -2.18 | 1.451 | (2.143)", "-0.26 | -1.56 | 0.636 | (1.324)", "-0.17 | -1.03 | 0.247 | (0.930)", "0.00 | 0.00 | 0.000 | (0.665)", "0.20 | 1.20 | 0.214 | (0.762)", "0.40 | 2.40 | 0.694 | 0.588", "0.60 | 3.60 | 1.289 | 0.279", "0.80 | 4.80 | 1.915 | 0.071", "1.00 | 5.99 | 2.517 | 0.000", "1.28 | 7.68 | (3.241) | 0.138", "1.59 | 9.52 | (3.860) | 0.606", "1.89 | 11.30 | – | 1.444", "2.15 | 12.92 | – | 2.639"]}, "host_crystal": {"primitive_cell_Å": ["6.6346 0.0248 0.0275", "-1.6479 2.8543 0.0000", "1.6985 0.9806 8.6074"], "supercell_matrix": [[-2, -3, 1], [0, 3, -1], [-1, -3, -1]], "nearest_image_Å": 13.2, "means_over_directions_in_r²SCAN": {"optical_permittivity": 4.05, "static_permittivity": 11.9, "mean_longitudinal_optical_phonon_meV": 70}, "masses_of_one_band_and_valley_in_HSE06": {"electron": {"density_of_states": 0.25, "harmonic_mean": 0.25}, "hole": {"density_of_states": 2.1, "harmonic_mean": 1.7}}}, "notes_on_the_results": {"notes_with_values_in_HSE06_unless_they_name_another_method": ["In S_O(+4), S has left its site.", "S_O(+4) is never the lowest charge (a negative U), by at least 0.05 eV: +6 and 0 are equal at 1.10 eV from the valence band's edge, though their lowest states and its own aren't all on one kind of site.", "In S_O(+3), S has left its site.", "S_O(+3) is never the lowest charge (a negative U), by at least 1.02 eV: +6 and 0 are equal at 1.10 eV from the valence band's edge, though their lowest states and its own aren't all on one kind of site.", "When the lowest S_O(+4) was given an electron, it relaxed to a state 0.40 eV above the lowest S_O(+3).", "In HSE06, DD-r²SCAN, HISS and r²SCAN the charge correction of S_O(+4) is large or fits poorly, so the level is less sure.", "In HSE06, DD-r²SCAN, HISS and r²SCAN the charge correction of S_O(+3) is large or fits poorly, so the level is less sure.", "In r²SCAN an atom moves by over 0.6 Å, so one straight vibration describes the change only roughly."]}, "run_times": ["HSE06 relaxation and search for lower electronic states in our DFT code, 4 runs (168 atoms): 20 to 30 s each on one H200.", "HSE06 in our DFT code: both charges' relaxations, the points of both curves, and the searches for lower electronic states (168 atoms): 219 s on one H200.", "HSE06 relaxation of the perfect supercell, and band edges in the primitive cell, in our DFT code (168 atoms): 20 s on one H200.", "HSE06 electron–phonon couplings with the band edges in our DFT code (168 atoms): 95 s on one H200.", "DD-r²SCAN in our DFT code: both charges' relaxations, the points of both curves, and the searches for lower electronic states (168 atoms): 295 s on one H200.", "DD-r²SCAN relaxation of the perfect supercell, and band edges in the primitive cell, in our DFT code (168 atoms): 27 s on one H200.", "HISS in our DFT code: both charges' relaxations, the points of both curves, and the searches for lower electronic states (168 atoms): 280 s on one H200.", "HISS relaxation of the perfect supercell, and band edges in the primitive cell, in our DFT code (168 atoms): 41 s on one H200.", "r²SCAN in our DFT code: both charges' relaxations, the points of both curves, and the searches for lower electronic states (168 atoms): 1,118 s on 32 vCPUs (Intel Xeon).", "r²SCAN relaxation of the perfect supercell, and band edges in the primitive cell, in our DFT code (168 atoms): 18 s on 32 vCPUs (AMD EPYC)."]}